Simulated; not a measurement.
{"formula": "Sc4AgZnGa2", "space_group": "R-3m", "property": "relaxed structure and formation energy", "method": {"name": "r²SCAN", "program": "dft", "known_error": "On alloys and other crystals with few anions or none in our tests, it missed measured formation enthalpies by 0.05 eV per atom and volumes by 1.5% on average. Its competing phases and elements may have used any of our builds. Put on one zero, their energies agreed within 0.13 meV per atom in nine of ten, but about one magnetic run in fifty ended in another state."}, "notes": ["A learned potential took the relaxation's first steps, and DFT finished it. No distortion of lower symmetry was looked for, except any that an order of spins or orbitals brings, so the crystal may be unstable against one.", "The hull is built from a list of measured and predicted phases of these elements, in the same method. Most of those were relaxed by a learned potential and then loosely by DFT, which in a few left the potential's cell as it was.", "In our tests the cohesive energies of 22 transition metals missed by 0.4 eV per atom on average, and a compound carries its elements' errors in proportion.", "The states at the Fermi level are averaged over about 0.1 eV.", "A label such as Sc1 counts that element's sites, in the structure's order.", "The formation energy is relative to hcp Sc (ferromagnetic in r²SCAN, unlike the real metal; the moments lower that metal by about 40 meV per Sc atom), fcc Ag, hcp Zn and α-Ga.", "Our list of phases has no other structure of this formula, so none was compared."], "structure": {"cell": {"a": 4.751, "c": 23.271}, "sites": [["Sc", "6c", 0, 0, 0.1264], ["Sc", "6c", 0, 0, 0.3765], ["Ag", "3a", 0, 0, 0], ["Zn", "3b", 0, 0, 0.5], ["Ga", "6c", 0, 0, 0.2509]], "relaxed_in": "r²SCAN", "before_relaxation": {"source": "a calculated one from the Alexandria database", "space_group": "R-3m", "cell": {"a": 4.774, "c": 23.406}, "sites": [["Sc", "6c", 0, 0, 0.1266], ["Sc", "6c", 0, 0, 0.3767], ["Ag", "3a", 0, 0, 0], ["Zn", "3b", 0, 0, 0.5], ["Ga", "6c", 0, 0, 0.2509]]}}, "values": {"formation_energy_eV_per_atom": -0.522, "energy_above_hull_meV_per_atom": 13, "cohesive_energy_eV_per_atom": 3.79, "band_gap_eV": 0.0, "states_at_fermi_level_per_eV_per_atom": 0.68, "unenhanced_sommerfeld_coefficient_mJ_per_K2_per_mol_of_atoms": 1.61, "density_g_per_cm3": 5.39, "volume_Å3_per_atom": 18.95, "magnetic_order": "none", "dimensions_of_bonding": 3, "is_polar": false, "nearest_neighbours_Å": {"Sc–Zn": 2.87, "Sc–Ga": 2.89, "Sc–Ag": 2.92}, "neighbours": {"Sc1": "4 Ga (1 at 2.90 and 3 at 2.93 Å), 3 Zn at 2.90 Å, 1 Ag at 2.94 Å and 6 Sc (3 at 3.32 and 3 at 3.36 Å)", "Sc2": "1 Zn at 2.87 Å, 4 Ga (3 at 2.89 and 1 at 2.92 Å), 3 Ag at 2.92 Å and 6 Sc (3 at 3.36 and 3 at 3.40 Å)", "Ag": "8 Sc (6 at 2.92 and 2 at 2.94 Å) and 6 Ga at 3.35 Å", "Zn": "8 Sc (2 at 2.87 and 6 at 2.90 Å) [cube]", "Ga": "8 Sc at 2.89 to 2.93 Å and 3 Ag at 3.35 Å"}, "shortest_distances_of_other_pairs_Å": {"Zn–Ga": 3.37}, "lowest_mixture_of_other_formulas": [{"formula": "Sc3Ga2", "space_group": "I4/mcm", "share_of_atoms": 0.438, "formation_energy_eV_per_atom": -0.643, "structure_is_from": "the Materials Project"}, {"formula": "Sc3Zn2Ga", "space_group": "P-3m1", "share_of_atoms": 0.3, "formation_energy_eV_per_atom": -0.509, "structure_is_from": "Alexandria"}, {"formula": "ScAg2", "space_group": "I4/mmm", "share_of_atoms": 0.188, "formation_energy_eV_per_atom": -0.292, "structure_is_from": "the Materials Project"}, {"formula": "ScZnGa", "space_group": "P6_3mc", "share_of_atoms": 0.075, "formation_energy_eV_per_atom": -0.617, "structure_is_from": "our own calculations"}], "energy_above_that_mixture_meV_per_atom": 13}, "notes_on_the_results": {"notes": ["No lower state came from starting with parallel or opposed spins."]}, "run_times": {"relaxation_and_ground_state": ["The learned potential PET-MAD, first guess at the structure, which DFT may not use (8 atoms): 13 s on 4 vCPUs (AMD EPYC).", "r²SCAN single point, 12 runs (8 atoms): from 8 s (256 k-points, light settings) to 23 s (256 k-points, spin-polarised, light settings) on 4 vCPUs (AMD EPYC), summing to 3.2 min.", "r²SCAN single point, 4 runs (16 atoms, 128 k-points, spin-polarised, light settings): 7 to 11 s each on 16 vCPUs (AMD EPYC), summing to 37 s.", "r²SCAN relaxation (8 atoms, 256 k-points, 6 steps): 22 s on 4 vCPUs (AMD EPYC).", "r²SCAN single point with band energies (8 atoms, 256 k-points, bands at 154 k-points): 18 s on 4 vCPUs (AMD EPYC).", "Together these used 26 vCPU-minutes."]}}